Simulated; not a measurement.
{"formula": "La3ZnGaSe7", "space_group": "P6_3", "property": "electric field gradients and quadrupole couplings", "method": {"name": "r²SCAN+rVV10", "program": "dft", "known_error": "In our tests on 74 crystals, 83 quadrupole couplings of various elements lay typically 10% from the measured ones, and within 25% four times in five, though small ones can be far off."}, "notes": ["The gradients are for atoms at rest. Vzz is the tensor's principal value of largest size. A coupling is the size of eQVzz/h, for the isotope's tabulated quadrupole moment Q (Stone, IAEA, INDC(NDS)-0833, 2021). A site's number counts its element's sites in the structure's order.", "The remaining notes are on the crystal's structure and ground state.", "The gap in r²SCAN+rVV10 is typically 20 to 30% too narrow, by our tests."], "caution": "Some of these results are doubtful; see the notes after them.", "values": {"sites": {"La": {"Vzz_1e21_V_per_m2": 7.34, "asymmetry": 0.85, "isotope": "139La", "quadrupole_coupling_size_MHz": 36.5, "highest_NQR_line_MHz": 7.22}, "Zn": {"Vzz_1e21_V_per_m2": 14.8, "asymmetry": 0.0, "isotope": "67Zn", "quadrupole_coupling_size_MHz": 43.7, "highest_NQR_line_MHz": 13.1}, "Ga": {"Vzz_1e21_V_per_m2": -0.165, "asymmetry": 0.0, "Vzz_axis": "along c (towards a neighbouring Se)", "isotope": "69Ga", "quadrupole_coupling_size_MHz": 0.681, "highest_NQR_line_MHz": 0.341}, "Se1": {"Vzz_1e21_V_per_m2": 17.4, "asymmetry": 0.0}, "Se2": {"Vzz_1e21_V_per_m2": 18.3, "asymmetry": 0.03}, "Se3": {"Vzz_1e21_V_per_m2": 13.7, "asymmetry": 0.39}}}, "structure": {"cell": {"a": 10.616, "c": 6.366}, "sites": [["La", "6c", 0.1458, 0.3744, 0], ["Zn", "2a", 0, 0, 0.4359], ["Ga", "2b", "1/3", "2/3", 0.5872], ["Se", "2b", "1/3", "2/3", 0.2146], ["Se", "6c", 0.0934, 0.5736, 0.7328], ["Se", "6c", 0.1007, 0.2547, 0.4677]], "relaxed_in": "r²SCAN+rVV10", "starting_structure": "a guess, made by putting other elements into another crystal's structure, and relaxing or resizing it with learned potentials"}, "ground_state": {"method": "r²SCAN+rVV10", "program": "dft", "energy_above_hull_meV_per_atom": 0, "magnetic_order": "none"}, "notes_on_the_results": {"notes": ["By Löwdin's projections, Ga's p orbital along the axis of Vzz holds 0.61 electrons, and the two across it 0.60 each on average. These counts move charge from anions to cations, so they compare only between sites with like neighbours, and to about 0.03 electron. In our tests an imbalance of under 0.2 electron followed the gradient poorly.", "Where the asymmetry is near 1, Vzz's sign and axis say little."]}, "run_times": {"this_property": ["r²SCAN+rVV10 single point with electric field gradients (24 atoms, 96 k-points): 41 s on 16 vCPUs (AMD EPYC).", "r²SCAN+rVV10 single point (24 atoms, 96 k-points): 49 s on 16 vCPUs (AMD EPYC).", "Together these used 24 vCPU-minutes."]}}